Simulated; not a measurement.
{"material": "amorphous Hf₀.₇Sc₀.₃O₁.₈₅ on 4H-SiC", "family": "amorphous insulators on GaN and silicon carbide", "design": {"channel": "4H-SiC", "host": "Hf", "guest": "Sc", "share": 0.3, "nitrogen": 0}, "what": "one cell of amorphous Hf₀.₇Sc₀.₃O₁.₈₅", "formula": "Hf24Sc10O63", "method": "Quenched from the melt with the learned potential PET-MAD, which also gave the vibrations, and relaxed with its cell in r²SCAN (our DFT code). The gap with vibrations is from one snapshot, so its difference from the gap at rest is noisy. A gap is at Γ. It passes over one filled level for every 20 anions, and up to as many empty ones that are spread over fewer than ten atoms. The optical permittivity is from r²SCAN in VASP.", "check_against_measurements": {"summary": "Barriers for holes were compared with 18 photoemission values from three groups, mostly of simple oxides on GaN. A change of insulator within one group's values was 0.63 eV off, against 1.03 eV for predicting no change, but among the metal oxides alone it was hardly better than predicting no change. Barriers for electrons failed the same check (1.6 eV off, no better than no change), and oxynitrides, the interface's own dipole and the other properties are unchecked.", "properties": {"barrier for holes": {"bar": "missed, with an error in a change of 0.63 eV, where 0.5 was allowed and predicting no change gives 1.03", "least_change_taken_as_resolved": "0.65 eV"}}, "failed": {"barrier for electrons": "an error in a change of 1.63 eV, against a bar of 0.50 and 1.60 for predicting no change"}}, "known_limit": "Against 12 measured cases on GaN and SiC, ten of this method's conduction edges were within about 0.8 eV, as often high as low. MgO's was about 3 eV too low, and that of an oxide of Al and Ti 1.5 eV too high. So a change in the barrier for electrons between insulators was no better than predicting none.", "caveats": ["By our own rule, a cell is partly crystallised if its cations' strongest Bragg peak is over half a perfect crystal's. Glassy ones have 0.15 to 0.4 of it, and some lie between.", "The hybrid's gaps of these glasses can miss those of real films by about 2 eV either way. Silica's is 9.9 eV against a measured 8.9 (Afanas'ev and Stesmans, 2000), and MgO's barriers on GaN are 2.3 eV for holes and 0.1 for electrons, against a measured 1.2 and 2.8 (Supardan and colleagues, 2019)."], "quench_ps": 13.8, "partly_crystallised": false, "density_g_cm3": 7.727, "optical_permittivity_zz": 4.205, "gap_ev": {"r2scan": 4.595, "hse06": 5.713, "dielectric_dependent_pbe0": 6.36, "dielectric_dependent_pbe0_with_vibrations": 6.189}, "cations": {"Hf": {"anions_around": 6.375, "median_bond_angstrom": 2.112}, "Sc": {"anions_around": 5.8, "median_bond_angstrom": 2.113}}, "largest_force_left_ev_angstrom": 0.054, "structure_from_learned_potential": {"lattice_angstrom": [[10.68, 0.0, 0.0], [0.0, 10.68, 0.0], [0.0, 0.0, 10.68]], "sites_fractional": [["Hf", 0.0718, 0.7407, 0.7899], ["O", 0.0978, 0.584, 0.4719], ["Hf", 0.7656, 0.4716, 0.1151], ["O", 0.6228, 0.5739, 0.4441], ["O", 0.5203, 0.2675, 0.0705], ["O", 0.9203, 0.7358, 0.1491], ["Hf", 0.2059, 0.0128, 0.2406], ["Hf", 0.571, 0.6945, 0.6008], ["Hf", 0.783, 0.4606, 0.7631], ["Hf", 0.0705, 0.4396, 0.6082], ["Hf", 0.3143, 0.2573, 0.5201], ["Sc", 0.8574, 0.9053, 0.5438], ["Sc", 0.8484, 0.7428, 0.979], ["O", 0.4504, 0.5684, 0.8746], ["O", 0.375, 0.3776, 0.3834], ["O", 0.8009, 0.0355, 0.7008], ["O", 0.5936, 0.0995, 0.8657], ["O", 0.3879, 0.9383, 0.2956], ["Hf", 0.4302, 0.1566, 0.7871], ["O", 0.7035, 0.8465, 0.9274], ["O", 0.7523, 0.2896, 0.6764], ["O", 0.8717, 0.1846, 0.9306], ["O", 0.9618, 0.3837, 0.7846], ["O", 0.1192, 0.5695, 0.2098], ["Sc", 0.205, 0.4234, 0.2812], ["O", 0.212, 0.0929, 0.4325], ["Hf", 0.7613, 0.4382, 0.4413], ["O", 0.3232, 0.1613, 0.2083], ["O", 0.1348, 0.3313, 0.9741], ["Sc", 0.6896, 0.2124, 0.9863], ["O", 0.4595, 0.1519, 0.4424], ["O", 0.0221, 0.2542, 0.6043], ["O", 0.6181, 0.5253, 0.6929], ["O", 0.6898, 0.3959, 0.9325], ["O", 0.1532, 0.6494, 0.9651], ["Hf", 0.4747, 0.4502, 0.023], ["O", 0.1525, 0.3454, 0.4506], ["O", 0.5231, 0.7877, 0.7695], ["O", 0.3975, 0.331, 0.8753], ["O", 0.7853, 0.2763, 0.1482], ["Hf", 0.4186, 0.9709, 0.4875], ["O", 0.5116, 0.8094, 0.4659], ["O", 0.6889, 0.6199, 0.0196], ["O", 0.8339, 0.5188, 0.2907], ["Hf", 0.521, 0.6277, 0.289], ["O", 0.3319, 0.4002, 0.1333], ["O", 0.7547, 0.9891, 0.1799], ["Hf", 0.1424, 0.9868, 0.628], ["O", 0.3034, 0.1037, 0.6495], ["O", 0.8669, 0.2754, 0.3998], ["Sc", 0.2827, 0.2324, 0.0343], ["O", 0.5336, 0.0285, 0.6441], ["O", 0.0002, 0.0548, 0.2775], ["O", 0.1251, 0.1086, 0.0741], ["O", 0.9915, 0.8582, 0.9184], ["O", 0.2582, 0.3848, 0.6558], ["O", 0.6175, 0.7681, 0.2295], ["Hf", 0.9149, 0.1805, 0.746], ["O", 0.0757, 0.2925, 0.2408], ["O", 0.4787, 0.8894, 0.0305], ["O", 0.2076, 0.8841, 0.0968], ["O", 0.9328, 0.4513, 0.0455], ["Hf", 0.4764, 0.2727, 0.2632], ["O", 0.1252, 0.5656, 0.74], ["Hf", 0.0347, 0.1949, 0.4153], ["Hf", 0.1491, 0.9769, 0.9365], ["Sc", 0.2334, 0.6971, 0.1357], ["O", 0.882, 0.7981, 0.3923], ["Hf", 0.6572, 0.9355, 0.7688], ["Sc", 0.6342, 0.1769, 0.5616], ["O", 0.209, 0.8696, 0.7903], ["Hf", 0.2379, 0.7059, 0.4595], ["O", 0.7324, 0.0473, 0.4532], ["Hf", 0.5517, 0.934, 0.1888], ["O", 0.1437, 0.8029, 0.3245], ["Hf", 0.5397, 0.7315, 0.953], ["O", 0.3116, 0.088, 0.9121], ["O", 0.7243, 0.8052, 0.6383], ["Hf", 0.064, 0.491, 0.9171], ["O", 0.5796, 0.4628, 0.2013], ["O", 0.9032, 0.6182, 0.8442], ["O", 0.8712, 0.4948, 0.5821], ["O", 0.3375, 0.6367, 0.3217], ["O", 0.2739, 0.8685, 0.548], ["O", 0.6391, 0.2935, 0.3944], ["Sc", 0.99, 0.2543, 0.0794], ["O", 0.0249, 0.8237, 0.6303], ["O", 0.3893, 0.6125, 0.5984], ["O", 0.4316, 0.6383, 0.0987], ["Hf", 0.7543, 0.1478, 0.2975], ["Sc", 0.9024, 0.896, 0.2403], ["Hf", 0.421, 0.466, 0.7169], ["O", 0.9915, 0.0387, 0.5296], ["O", 0.0692, 0.074, 0.7852], ["O", 0.5791, 0.116, 0.2379], ["O", 0.4806, 0.2908, 0.6449], ["Sc", 0.9829, 0.6507, 0.3131]]}, "structure_after_r2scan": {"lattice_angstrom": [[10.592, -0.043, -0.271], [-0.043, 10.714, -0.072], [-0.271, -0.072, 10.88]], "sites_fractional": [["Hf", 0.0643, 0.7349, 0.794], ["O", 0.111, 0.5923, 0.486], ["Hf", 0.7747, 0.4733, 0.1183], ["O", 0.622, 0.5767, 0.443], ["O", 0.52, 0.2653, 0.0657], ["O", 0.924, 0.7384, 0.1553], ["Hf", 0.2038, 0.0339, 0.2319], ["Hf", 0.5655, 0.692, 0.5974], ["Hf", 0.7827, 0.4572, 0.7618], ["Hf", 0.0746, 0.4416, 0.6074], ["Hf", 0.318, 0.2636, 0.5138], ["Sc", 0.8516, 0.9102, 0.5415], ["Sc", 0.8549, 0.7425, 0.9832], ["O", 0.4528, 0.5681, 0.8743], ["O", 0.3757, 0.3745, 0.3786], ["O", 0.7993, 0.038, 0.6968], ["O", 0.5932, 0.0963, 0.86], ["O", 0.3826, 0.9482, 0.2988], ["Hf", 0.4279, 0.1529, 0.78], ["O", 0.71, 0.8434, 0.9195], ["O", 0.7497, 0.2876, 0.6776], ["O", 0.8685, 0.1881, 0.9258], ["O", 0.9612, 0.3809, 0.7873], ["O", 0.1134, 0.5569, 0.2121], ["Sc", 0.2062, 0.4131, 0.2725], ["O", 0.2218, 0.1087, 0.4155], ["Hf", 0.764, 0.4435, 0.4355], ["O", 0.3282, 0.1688, 0.1962], ["O", 0.1388, 0.3326, 0.9779], ["Sc", 0.688, 0.2163, 0.981], ["O", 0.4626, 0.153, 0.4465], ["O", 0.0209, 0.2562, 0.6035], ["O", 0.6162, 0.5272, 0.6929], ["O", 0.6857, 0.4001, 0.9322], ["O", 0.1461, 0.6508, 0.9755], ["Hf", 0.4804, 0.4512, 0.0204], ["O", 0.1488, 0.3516, 0.4478], ["O", 0.5251, 0.7843, 0.7662], ["O", 0.3996, 0.3286, 0.8702], ["O", 0.7883, 0.275, 0.1447], ["Hf", 0.3941, 0.9803, 0.4888], ["O", 0.4616, 0.7987, 0.4815], ["O", 0.6949, 0.6253, 0.031], ["O", 0.8395, 0.5224, 0.2931], ["Hf", 0.5248, 0.6255, 0.2781], ["O", 0.3411, 0.402, 0.1305], ["O", 0.7465, 0.9901, 0.1851], ["Hf", 0.133, 0.9772, 0.6448], ["O", 0.2968, 0.0998, 0.6391], ["O", 0.8724, 0.2821, 0.3925], ["Sc", 0.2923, 0.2332, 0.0228], ["O", 0.5277, 0.0258, 0.64], ["O", 0.0014, 0.0504, 0.2765], ["O", 0.1258, 0.1095, 0.0634], ["O", 0.9959, 0.8551, 0.9226], ["O", 0.2591, 0.3822, 0.6538], ["O", 0.6106, 0.783, 0.2625], ["Hf", 0.9175, 0.1843, 0.7464], ["O", 0.0815, 0.2745, 0.2387], ["O", 0.4875, 0.885, 0.0338], ["O", 0.2113, 0.8894, 0.104], ["O", 0.9351, 0.4464, 0.0437], ["Hf", 0.481, 0.2805, 0.2574], ["O", 0.1236, 0.5611, 0.75], ["Hf", 0.0362, 0.1932, 0.4176], ["Hf", 0.1553, 0.9697, 0.9409], ["Sc", 0.2218, 0.699, 0.1535], ["O", 0.8893, 0.8001, 0.3979], ["Hf", 0.6576, 0.935, 0.7637], ["Sc", 0.6319, 0.1738, 0.5573], ["O", 0.2065, 0.8609, 0.7941], ["Hf", 0.2659, 0.7014, 0.4635], ["O", 0.737, 0.0538, 0.4492], ["Hf", 0.5449, 0.939, 0.1968], ["O", 0.1507, 0.7772, 0.3174], ["Hf", 0.5456, 0.7328, 0.9497], ["O", 0.3151, 0.0854, 0.9046], ["O", 0.7111, 0.8134, 0.6236], ["Hf", 0.0643, 0.4892, 0.922], ["O", 0.5905, 0.4586, 0.1989], ["O", 0.8986, 0.615, 0.8471], ["O", 0.8702, 0.4933, 0.5845], ["O", 0.344, 0.6281, 0.3132], ["O", 0.2439, 0.8733, 0.5374], ["O", 0.6417, 0.2966, 0.3942], ["Sc", 0.991, 0.2525, 0.0739], ["O", 0.9995, 0.8305, 0.6508], ["O", 0.3834, 0.6019, 0.5995], ["O", 0.4469, 0.6369, 0.0955], ["Hf", 0.755, 0.152, 0.2949], ["Sc", 0.895, 0.8934, 0.2472], ["Hf", 0.4246, 0.462, 0.7209], ["O", 0.9997, 0.0361, 0.5262], ["O", 0.0682, 0.074, 0.7934], ["O", 0.5752, 0.1215, 0.2407], ["O", 0.4807, 0.2888, 0.6461], ["Sc", 0.9981, 0.6548, 0.3252]]}, "run_times": ["r²SCAN and HSE06 on the channel's crystal in our DFT code (8 atoms): 8 s on 16 vCPUs (Intel Xeon).", "melt, quench and vibrations of the glass with PET-MAD, 6 runs (97 atoms): 1,925 to 2,149 s each on 4 vCPUs (AMD EPYC).", "r²SCAN relaxation of the glass in our DFT code, 6 runs (97 atoms): 108 to 354 s each on 16 vCPUs (AMD EPYC, Intel Xeon).", "levels of the glass in our DFT code, once with HSE06 and twice with dielectric-dependent PBE0, 6 runs (97 atoms): 325 to 1,279 s each on 16 vCPUs (AMD EPYC, Intel Xeon).", "melt and quench of the insulator on the channel with PET-MAD, 10 runs (274 atoms): 1,068 to 1,601 s each on 16 vCPUs (AMD EPYC).", "r²SCAN relaxation of the stack in our DFT code, 10 runs (370 atoms): 255 to 606 s each on 16 vCPUs (Intel Xeon)."]}